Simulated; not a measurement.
{"formula": "CaGa2Al4", "space_group": "P4_2/mnm", "property": "orbital make-up of the electronic states", "method": {"name": "r²SCAN, with Löwdin's projections of the states", "program": "our DFT code", "known_error": "In our tests on 61 crystals, our DFT code and VASP agreed within 0.05 eV on a centre and 1 point on a share nine times in ten, but another choice of orbitals often changes a share by 10 to 60% of itself, and typically moves a centre by 0.1 eV, or by 0.3 for an early metal's d and 0.7 for a metal's p."}, "notes": ["Our DFT code projects the states on free atoms' orbitals, made orthogonal by Löwdin's method, and our own script averages over energy, so counts and shares are approximate.", "A shell's centre is the mean energy of the middle 80% of its filled states, over all its element's atoms, and its marks are the means around their 10% and 90% points. Its count includes its share of the bonds, so a formally empty shell has one too.", "Energies are from the Fermi level, and states are counted down to −17 eV. A shell may have gaps between its marks, so its centre is a mean and needn't be a level. Weight in a distant band can pull a mark far out, and the centre too.", "Densities of states are of both spins, and are converged to about 5%, except beside narrow peaks and in dips. Those at the Fermi level are averaged over about 0.1 eV, so beside a steep edge they take in its tail.", "The rest of the states lies in shells that aren't named, such as most elements' outer s, or in no orbital, as between the atoms. Most metals' empty p shells aren't projected on, so their neighbours' counts and shares take in part of that weight.", "The empty d shell of Ca is projected on for the shares, and not for the counts.", "The d shell of Ca is wide enough to take in part of the neighbours' states, so its weight at the Fermi level can be too high."], "structure": {"cell": {"a": 8.035, "c": 4.068}, "sites": [["Ca", "2a", 0, 0, 0], ["Ga", "4f", 0.2881, 0.2881, 0], ["Al", "8i", 0.1599, 0.5821, 0]], "relaxed_in": "r²SCAN", "starting_structure": "a calculated one from the Alexandria database"}, "values": {"filled_shells": {"Ga 4s": {"electrons_per_atom": 1.1, "centre_eV": -6.75, "lower_mark_eV": -9.9, "upper_mark_eV": -1.9}, "Ga 4p": {"electrons_per_atom": 2.6, "centre_eV": -3.27, "lower_mark_eV": -7.3, "upper_mark_eV": -0.8}, "Al 3p": {"electrons_per_atom": 2.1, "centre_eV": -4.24, "lower_mark_eV": -8.9, "upper_mark_eV": -0.9}}, "states_at_the_fermi_level_per_eV_per_atom": 0.23, "mean_states_per_eV_per_atom_in_ranges_from_the_fermi_level": {"−1.5 to 0 eV": 0.35, "−0.3 to 0 eV": 0.23, "0 to 0.3 eV": 0.27, "0 to 1.5 eV": 0.39}, "shares_at_the_fermi_level_percent": {"Al 3p": 38, "Ga 4p": 21, "Ca 3d": 10, "Ga 4s": 5, "the rest": 26}, "states_at_the_fermi_level_per_eV_per_atom_of_its_element": {"Ca 3d": 0.16, "Ga 4s": 0.038, "Ga 4p": 0.17, "Al 3p": 0.15}}, "ground_state": {"method": "r²SCAN", "program": "our DFT code", "energy_above_hull_meV_per_atom": 53, "magnetic_order": "none"}, "notes_on_the_results": {"notes": ["Within 1.5 eV of the Fermi level the density of states, per eV and atom and averaged over about 0.1 eV, is highest (0.49) at +0.90 eV. Within 1.5 eV of the Fermi level it is lowest (0.22) at −0.20 eV."]}, "run_times": {"this_property": ["Our DFT code, r²SCAN single point with density of states, 2 runs (14 atoms, 225 k-points, 1,024-point k-mesh for the density of states): 16 to 18 s each on 16 vCPUs (AMD EPYC).", "Of these, the runs added for the analysis of the shells (methods run: r²SCAN) used 4.8 vCPU-minutes.", "Of these, the runs added for the analysis of the Fermi level (methods run: r²SCAN) used 4.3 vCPU-minutes.", "A calculation may also rest on runs that weren't added for it."]}}